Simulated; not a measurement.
{"formula": "Sc3CoRu2Sn3", "space_group": "P-62m", "property": "magnetic ground state among collinear orders", "method": {"name": "r²SCAN", "program": "dft", "known_error": "On metals of V to Ni other than oxides and halides in our tests, it told rightly whether a magnet has a net moment or is an antiferromagnet in 82 of 96, made strong magnets' net moments 14% too large on average, and gave moments to 13 of 22 that have no magnetic order. Its competing phases and elements may have used any of our builds. Put on one zero, their energies agreed within 0.13 meV per atom in nine of ten, but about one magnetic run in fifty ended in another state."}, "notes": ["The moments are spins alone, and a site's is that within a sphere whose radius is about 0.4 of its atom's shortest bond.", "The values with spin–orbit coupling rest on a further run, with no atom moved and the spins started along c. All the others leave it out.", "The polarisation is averaged over about 0.1 eV.", "Moments that are too large can reverse the polarisation's sign, as they do in iron.", "r²SCAN puts the magnetic metals Cr, Fe and Co too low in energy beside many of their compounds, so one that has been made can seem unstable, most of all where that element is among its competing phases.", "In our tests r²SCAN made most magnetic metals' net moments too large, a few by over half. A weak moment can be several times too large, and even a large one may not be real."], "caution": "Some of these results are doubtful; see the notes after them.", "structure": {"cell": {"a": 7.478, "c": 3.363}, "sites": [["Sc", "3f", 0.3932, 0, 0], ["Co", "1a", 0, 0, 0], ["Ru", "2d", "1/3", "2/3", 0.5], ["Sn", "3g", 0.7309, 0, 0.5]], "relaxed_in": "r²SCAN", "starting_structure": "a calculated one from the Alexandria database"}, "values": {"magnetic_order": "ferromagnetic", "kind_of_order_is_decided_in_this_method": true, "net_moment_μB_per_formula_unit": 1.02, "magnetisation_T": 0.073, "site_moments_μB": {"Co": 0.96}, "spin_polarisation_at_fermi_level_percent": 23, "with_spin_orbit": {"sizes_of_spin_moments_μB": {"Co": 0.97}, "net_spin_moment_μB_per_formula_unit": 1.12}, "without_it_on_the_same_k_points": {"sizes_of_spin_moments_μB": {"Co": 0.98}, "net_spin_moment_μB_per_formula_unit": 1.16}, "list_of_orders": [{"order": "parallel spins", "energy_meV_per_magnetic_atom": 0}, {"order": "spins opposed in none of the Co–Co pairs at 3.35 Å and 2/3 at 7.49 Å", "energy_meV_per_magnetic_atom": 4.5}, {"order": "spins opposed in half of the Co–Co pairs at 3.35 Å and 2/3 at 7.49 Å", "energy_meV_per_magnetic_atom": 46}, {"order": "spins opposed in half of the Co–Co pairs at 3.35 Å and none at 7.49 Å", "energy_meV_per_magnetic_atom": 49}, {"order": "spins opposed in all of the Co–Co pairs at 3.35 Å and none at 7.49 Å (0.4 μB on Co)", "energy_meV_per_magnetic_atom": 90}]}, "ground_state": {"method": "r²SCAN", "program": "dft", "energy_above_hull_meV_per_atom": 70}, "notes_on_the_results": {"notes": ["By their coarse meshes of k-points, the list's energies can be several meV off.", "This is the lowest state found from seven collinear starts. The list's distances and energies, per Co, are from rougher runs with fewer k-points, on the structure relaxed from parallel spins. With the two compared states relaxed and with the full k-points, the best other state lies 8.2 meV per Co higher. The list leaves out further states, from +92 up."]}}